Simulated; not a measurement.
{"formula": "CoGeRuO6", "space_group": "P-31c", "property": "magnetic ground state among collinear orders", "method": {"name": "r²SCAN+U (U = 2.3 eV on Co)", "program": "dft", "known_error": "On oxides and halides with a U in our tests, it told rightly whether a magnet has a net moment or is an antiferromagnet in 158 of 184, missed measured ordered moments by 0.3 μB on average, and gave an order to 10 of 11 that really have none. Its competing phases and elements may have used any of our builds. Put on one zero, their energies agreed within 0.13 meV per atom in nine of ten, but about one magnetic run in fifty ended in another state."}, "notes": ["The moments are spins alone, and a site's is that within a sphere whose radius is about 0.4 of its atom's shortest bond. That holds only a third to three quarters of a 4d or 5d ion's spin."], "caution": "Some of these results are doubtful; see the notes after them.", "values": {"magnetic_order": "ferrimagnetic", "kind_of_order_is_decided_in_this_method": true, "net_moment_μB_per_formula_unit": 1.0, "magnetisation_T": 0.13, "site_moments_μB": {"Co": 2.66, "Ru": -1.19}, "spin_polarisation_at_fermi_level_percent": -100, "whole_band_gap_of_the_insulating_spin_eV": 0.75, "list_of_orders": [{"order": "the ground state's order (spins opposed in all of the Co–Ru pairs at 3.60 Å, none of the Co–Co pairs at 4.96 Å and none of the Ru–Ru pairs at 5.21 Å)", "energy_meV_per_magnetic_atom": -75}, {"order": "spins opposed in 2/3 of the Co–Ru pairs at 3.60 Å, 2/3 of the Co–Co pairs at 4.96 Å and 2/3 of the Ru–Ru pairs at 5.21 Å", "energy_meV_per_magnetic_atom": -56}, {"order": "spins opposed in half of the Co–Ru pairs at 3.60 Å, none of the Co–Co pairs at 4.96 Å and none of the Ru–Ru pairs at 5.21 Å", "energy_meV_per_magnetic_atom": -36}, {"order": "parallel spins", "energy_meV_per_magnetic_atom": 0}]}, "structure": {"cell": {"a": 4.956, "c": 8.634}, "sites": [["Co", "2b", 0, 0, 0], ["Ge", "2c", "1/3", "2/3", 0.25], ["Ru", "2d", "2/3", "1/3", 0.25], ["O", "12i", 0.0054, 0.3557, 0.1315]], "relaxed_in": "r²SCAN+U (U = 2.3 eV on Co)", "starting_structure": "a calculated one from the Alexandria database"}, "ground_state": {"method": "r²SCAN+U", "program": "dft", "energy_above_hull_meV_per_atom": 99}, "notes_on_the_results": {"notes": ["By their coarse meshes of k-points, the list's energies can be several meV off.", "The polarisation is averaged over about 0.1 eV, and is negative since it favours the minority spin.", "Spins are opposed in all of the Co–Ru pairs at 3.58 Å and in none of the Co–Co pairs at 4.32 Å.", "This is the lowest state found from ten collinear starts. The list's distances and energies, per Co or Ru atom, are from rougher runs with fewer k-points, on the structure relaxed from parallel spins. With the two compared states relaxed and with the full k-points, this state lies 78 meV per Co or Ru atom below parallel spins. The list leaves out further states, from −36 up.", "The Co and Ru ions lie on a symmetry axis and, by a rough count from the net moment, may have their d level partly filled, and no run started from a Jahn–Teller distortion that alternates from ion to ion. So r²SCAN+U could have missed a gap that needs such a distortion, or an order of the orbitals or charges.", "The electrons with a U may settle in several states, and this is the lowest that a search found in this cell.", "It is a half-metal, with its gap in the majority spin.", "The crystal comes out as a metal with its U, which suits insulators: a U favours moments, and an order of charges or orbitals that would open a gap can be missed.", "The ground state leaves out spin–orbit coupling, which is strong on Ru, and can change or remove the moments, and with them the order and any gap."]}}